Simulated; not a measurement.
{"step": "Mo((CH3)3CN)2(N(CH3)2)2* → Mo((CH3)3CN)2(CH3NCH2)(N(CH3)2)* + H*", "covered_by": "(CH3)3CN*, 4 in the cell, or 2.3 a nm²", "face": "Mo(110)", "about": "Part of a network of reactions for the thermal atomic layer deposition of Mo on itself. The slab was cut from the crystal at rev-vdW-DF2's lattice (a = 3.149 Å), and is 6.7 Å thick, with its lowest 50% of atoms held. In rev-vdW-DF2's tests of this slab with Cl, CO and an adatom, a finer k-mesh than the energies' moved an energy of adsorption by up to 0.03 eV (1.5%), a wider cell (where the site was the same) by 0.02 eV (0.8%), and more held layers by 0.02 eV (0.9%), where the percentages are of those energies' mean size. ", "method": "Plane-wave PAW DFT in our DFT code. rev-vdW-DF2 made the structures and vibrations, from starts that learned potentials proposed, and r²SCAN+rVV10, optB88-vdW and RPBE are single points on those structures. optB88-vdW is close kin to rev-vdW-DF2, so their agreement shows little. RPBE has no dispersion, so it binds large fragments too weakly, to the slab and to each other. A star marks what is adsorbed. Energies are electronic, with no zero-point energy unless they say so. PET-MAD ran with D3 dispersion. The slab is Mo100, with its lowest 50 atoms held, in a cell of 1.75 nm² by 27.5 Å, with a dipole correction. Its k-mesh is 2×2 shifted for structures and 3×3 for energies, which are extrapolated from a Gaussian smearing of 0.2 eV. Each energy had a search for lower electronic states. rev-vdW-DF2's also tested for a magnet, and the other methods have spin only where it found one. In a bond or a structure the slab's atoms are marked (s) and the layer's (l), and z is from the slab's highest atom under the layer alone. Atoms count as bonded within 1.22 times the sum of their covalent radii plus 0.1 Å, and hollows of different stacking aren't told apart. Wavenumbers are with the slab held still, so by the reduced mass the stretch of a bond to one of its atoms is too low, by up to about half where that atom is much the lighter. The layer is held still too, so the stretch of a heavy atom's bond to one of its light atoms can be several times too low. The layer's copies are spectators, and whatever the equation names is added to them. Every structure has that same count, which stay whole on the slab but are arranged anew, and its energy is taken against the layer alone, as its own search arranged it, which needn't be the lowest way. What is added can squeeze the spectators into the rest of a small cell, which can cost more than on a wide face at this coverage. Only a metal atom that is added, bare or in a complex, may bond to spectators, and not if one of its ligands is their like. Any other bond to one counts as another species, and so as another step. Whether such a layer would form, or last at a process's temperature, isn't tested here. Each reactant and product is at its lowest found, in a cell of its own with the whole layer. But Mo((CH3)3CN)2(N(CH3)2)2* was sought by landing the free molecule, so a lower form may lie behind a barrier. A path may pass through such a form, and the values still count from the given one.", "the_layer_alone_in_rev-vdW-DF2": {"copies_by_their_bonds": {"N to 3 Mo": 4}}, "search": "The learned potential PET-MAD began 18 scans and 40 guesses with the bonds half made, tried tops in 64 further arrangements of the spectators, and refined the lowest. DFT tried 3 of its lowest paths, and a lower one may exist. Moves between sites, of the spectators too, are taken to be faster than the step.", "known_errors": ["Against 15 barriers of small molecules on Ru, Rh, Ir and NiAl, derived from measurements (three are those of functionals that match molecular beams, one of them RPBE), the mean absolute error was 0.41 eV (46% of the mean size) in rev-vdW-DF2, 0.50 (55%) in r²SCAN+rVV10, 0.35 (39%) in optB88-vdW and 0.16 (18%) in RPBE. On average rev-vdW-DF2 put the 7 from the gas 0.56 eV (77%) too low, the 5 splittings on the surface 0.29 eV (31%) too low and the 3 recombinations 0.28 eV (22%) too high. In rev-vdW-DF2, 29 differences between them of over 0.2 eV (0.87 on average) were 58% off, and 86% had the right sign. So rev-vdW-DF2 missed our pass mark (0.2 eV and 25%, with differences under 50% off and 85% right in sign). RPBE met it. Trends between faces are barely tested. No measured case had a halogen, a precursor or a large ligand, or was on Mo or a silicide.", "In all 26 whole reactions that were checked against tabulated enthalpies (of metal halides, carbonyls and RuO₄), all four methods put the way from the gaseous precursor to the film too far uphill, by a mean 1.6 to 1.9 eV a molecule (47% to 57% of the mean size). Their spread doesn't show this error, and how it's shared among the steps is unknown.", "That check is of clean faces. Among spectators only two values were checked, water's binding among O on Ru and CO's barrier to burning among O on Rh (with 0.44 of a layer, against the measured 0.5), and the mean absolute error was 0.18 eV (20% of the mean size) in rev-vdW-DF2, 0.33 (37%) in r²SCAN+rVV10, 0.18 (21%) in optB88-vdW and 0.27 (30%) in RPBE. These are too few for a pass.", "A lower arrangement may exist. A fragment that is no step's reactant has seldom had such a start.", "Of 161 random states and tops on covered faces, a search twice as long from another seed found one lower by over 0.1 eV for 29 (18%), by 1.12 eV at most, and only a higher one for 25. It found one for 1 of the 2 that had none.", "In 14 random cases with no spin in the narrower cells, VASP's r²SCAN+rVV10 gave the saddles' heights over their two ends within 0.008 eV of this program's on average (1.0% of their mean size), and 0.04 eV at worst."], "outcome": "The top is a saddle that was converged on DFT's forces, with a negative curvature along its mode. DFT relaxations from its two sides gave the structures before and after it. Those could stop at 0.05 eV/Å, so either may be a shelf and no true minimum.", "top_above_the_reactants_eV": {"covered": {"rev-vdW-DF2": 0.55, "r²SCAN+rVV10": 0.54, "optB88-vdW": 0.67, "RPBE": 1.02, "range": "0.48 eV, 69% of their mean size (0.13 eV without RPBE)"}, "clean": {"rev-vdW-DF2": 0.42, "r²SCAN+rVV10": 0.45, "optB88-vdW": 0.49, "RPBE": 0.48}}, "top_above_the_free_molecule_eV": {"covered": {"rev-vdW-DF2": -1.24, "r²SCAN+rVV10": -1.79, "optB88-vdW": -1.3, "RPBE": 4.64, "range": "6.43 eV, 287% of their mean size (0.55 eV without RPBE)", "signs": "differ, but only by RPBE's"}, "clean": {"rev-vdW-DF2": -4.26, "r²SCAN+rVV10": -4.83, "optB88-vdW": -4.19, "RPBE": 0.05}}, "rise_of_the_top_from_the_clean_face_eV": {"rev-vdW-DF2": 3.03, "r²SCAN+rVV10": 3.04, "optB88-vdW": 2.9, "RPBE": 4.59, "range": "1.69 eV, 50% of their mean size (0.14 eV without RPBE)", "signs": "agree"}, "entrance": {"about": "A rough estimate of what it costs to get through the layer. PET-MAD pressed the molecule through the layer onto the slab and lifted it off in several ways, and DFT relaxed only the highest point of the lowest one or two, with the height of its centre held and springs that keep its bonds from stretching far, which can raise it. A point whose layer then moved by over 0.8 Å is passed over, so the easiest way in may be lower. It lay 2.1 Å from the slab. That is no saddle, it includes any rearranging of the layer, and the factor has no entropy. In rev-vdW-DF2 it takes 0.8 eV/Å to hold it there, so it's on a steep slope, and the top lies elsewhere. The layer moved by up to 0.5 Å in that relaxation, so a point further in may lie higher.", "above_the_free_molecule_eV": {"r²SCAN+rVV10": 0.1, "optB88-vdW": 0.39, "RPBE": 5.86, "signs": "agree"}, "°C": [200, 300, 400], "log10_Boltzmann_factor": {"rev-vdW-DF2": [-6.2, -5.1, -4.3], "r²SCAN+rVV10": [-1.1, -0.9, -0.7], "optB88-vdW": [-4.1, -3.4, -2.9], "RPBE": [-62.4, -51.5, -43.9], "range": [61.3, 50.6, 43.2], "range_without_RPBE": [5.1, 4.2, 3.6]}}, "rates": {"about": "By transition-state theory, at kT/h over the highest in free energy of the top and the two sides, with no tunnelling, diffusion or count of equivalent paths. Where two fragments meet, a constant is per site, and is to be multiplied by both coverages. The adsorbate's atoms vibrate harmonically on a rigid slab, with imaginary modes and those under 50 cm⁻¹ raised to that, which understates the entropy of what is loosely bound. They leave out the layer's own vibrations and the entropy of its arrangements. The products apart have no energy here, so no rise to them is counted.", "°C": [200, 300, 400], "forward": {"rev-vdW-DF2_zero_point_change_to_the_top_eV": -0.16, "rev-vdW-DF2_prefactor_over_the_top_at_300_°C_per_s": "2.0e+12", "log10_rate_constant_per_s": {"rev-vdW-DF2": [8.2, 9.0, 9.5], "r²SCAN+rVV10": [8.3, 9.0, 9.6], "optB88-vdW": [6.9, 7.9, 8.6], "RPBE": [3.1, 4.8, 5.9], "range": [5.2, 4.2, 3.7], "range_without_RPBE": [1.4, 1.1, 1.0]}}, "from_the_gas": {"about": "Of an ideal gas that is trapped at every collision, and then either leaves or takes this step, on 15 sites a nm². It assumes a free way to where the path begins, which may be a ready hole in the layer, so the real chance may be orders of magnitude lower, as by the entrance's factor.", "collisions_per_site_and_s_at_10_Pa": [4500.0, 4100.0, 3700.0], "log10_chance_per_collision_if_the_way_in_is_free": {"rev-vdW-DF2": [0.0, -0.5, -2.0], "r²SCAN+rVV10": [0.0, 0.0, 0.0], "optB88-vdW": [0.0, -0.2, -1.6], "RPBE": [-60.4, -52.0, -46.0], "range": [60.4, 52.0, 46.0], "range_without_RPBE": [0.0, 0.5, 2.0]}}}, "in_rev-vdW-DF2": {"apart": {"Mo((CH3)3CN)2(N(CH3)2)2*": "Mo to 3 Mo; N to 1 Mo (×3); H to 1 Mo"}, "along_the_path": {"before": {"eV_against_the_top_on_the_structures_mesh": -0.37, "parting_C39–H41_Å": 1.13, "bonded": "Mo to 4 Mo; N to 1 Mo (×3); C to 1 Mo"}, "top": {"eV_against_the_top_on_the_structures_mesh": 0.0, "parting_C39–H41_Å": 1.58, "bonded": "Mo to 4 Mo; N to 1 Mo (×3); C to 1 Mo; H to 2 Mo"}, "after": {"eV_against_the_top_on_the_structures_mesh": -0.49, "parting_C39–H41_Å": 2.36, "bonded": "Mo to 4 Mo; N to 1 Mo (×3); C to 1 Mo; H to 3 Mo"}}, "at_the_top": {"bonds_to_the_slab_Å": {"Mo1–Mo(s)": [2.8, 2.84, 2.94, 3.4], "N29–Mo(s)": [2.02], "N34–Mo(s)": [2.21], "C39–Mo(s)": [2.33], "H41–Mo(s)": [1.85, 2.12], "N43–Mo(s)": [2.23]}, "own_bonds_Å": {"C2–C6": 1.53, "C6–C7": 1.54, "C6–C11": 1.54, "Mo1–N15": 1.8, "C6–N15": 1.46, "C16–C20": 1.53, "C20–C21": 1.53, "C20–C25": 1.53, "Mo1–N29": 2.01, "C20–N29": 1.5, "Mo1–N34": 2.16, "C30–N34": 1.46, "N34–C35": 1.45, "Mo1–N43": 2.21, "C39–N43": 1.41, "N43–C44": 1.46}, "bader_charge_e": -1.38, "bader_charges_e": {"Mo1": 1.51, "C2": 0.03, "C6": 0.39, "C7": 0.03, "C11": 0.03, "N15": -1.05, "C16": 0.01, "C20": 0.34, "C21": 0.01, "C25": 0.02, "N29": -1.1, "C30": 0.29, "N34": -1.1, "C35": 0.27, "C39": 0.16, "N43": -1.12, "C44": 0.3}, "work_function_eV": {"the_layer_alone": 3.71, "with_it": 3.2}, "wavenumbers_cm-1": "948i 59 80 91 96 107 116 121 126 139 150 151 186 192 194 199 203 228 240 253 259 259 265 277 283 287 292 303 308 316 325 326 338 359 363 370 395 411 415 456 460 485 502 515 519 527 535 549 551 668 738 785 793 887 892 895 899 908 931 934 936 956 980 1004 1008 1010 1011 1023 1058 1066 1070 1089 1102 1127 1136 1169 1171 1181 1184 1188 1194 1197 1201 1310 1329 1330 1333 1337 1356 1360 1364 1368 1373 1384 1395 1398 1403 1406 1409 1412 1418 1423 1431 1435 1437 1439 1444 1445 1453 1467 1483 1499 2722 2739 2769 2772 2807 2819 2850 2871 2884 2894 2935 2938 2941 2947 2965 2971 2979 3000 3003 3008 3013 3028 3038 3046 3046 3052 3065 3085 3106", "to_the_nearest_spectators_Å": ["H46–H(l) 1.81", "H32–H(l) 1.85", "H33–H(l) 2.16"], "structure_Å": "Mo1 0.00 0.00 2.40; C2 -1.88 2.11 5.40; H3 -2.27 2.28 6.41; H4 -2.72 2.09 4.70; H5 -1.22 2.95 5.13; C6 -1.11 0.78 5.35; C7 0.11 0.94 6.29; H8 0.60 -0.02 6.49; H9 -0.24 1.35 7.26; H10 0.84 1.64 5.87; C11 -2.00 -0.35 5.90; H12 -1.48 -1.31 5.85; H13 -2.94 -0.42 5.33; H14 -2.25 -0.15 6.95; N15 -0.70 0.46 3.99; C16 4.01 -1.18 3.18; H17 4.15 -0.10 3.27; H18 4.42 -1.53 2.20; H19 4.63 -1.66 3.95; C20 2.55 -1.59 3.35; C21 2.50 -3.12 3.43; H22 1.52 -3.46 3.76; H23 3.25 -3.49 4.15; H24 2.74 -3.58 2.44; C25 2.08 -1.07 4.70; H26 2.73 -1.46 5.51; H27 1.05 -1.39 4.89; H28 2.11 0.03 4.73; N29 1.69 -1.08 2.24; C30 0.65 2.96 2.87; H31 0.87 2.98 3.96; H32 -0.44 2.98 2.73; H33 1.09 3.89 2.42; N34 1.22 1.78 2.23; C35 2.64 1.81 2.49; H36 2.89 1.76 3.58; H37 3.09 2.76 2.12; H38 3.14 0.93 2.02; C39 -0.58 -3.19 2.19; H40 0.52 -3.18 2.08; H41 -1.46 -4.12 1.27; H42 -0.89 -3.81 3.05; N43 -1.13 -1.89 2.19; C44 -2.43 -1.94 2.84; H45 -2.34 -2.27 3.89; H46 -2.91 -0.96 2.80; H47 -3.09 -2.68 2.32; Mo(s) -1.95 1.45 0.01; Mo(s) -1.15 -1.10 0.10; Mo(s) 0.71 1.51 0.10; Mo(s) 1.65 -1.07 0.22; Mo(s) -0.20 -3.75 -0.04; Mo(s) -2.99 -3.71 -0.13; H(l) -3.54 0.66 3.29; H(l) -2.19 3.52 2.95; H(l) 1.55 5.94 2.87"}}, "notes": ["In RPBE the reactant lies above the free molecule at this structure, so barriers and rates from that state mean little there."], "run_times": ["a search for a fragment's layers with the learned potential PET-MAD (226 atoms): 4,236 s on 16 vCPUs (AMD EPYC).", "anneals by molecular dynamics, and relaxations with a learned potential, and not DFT (156 atoms): 129 s on one shared H100.", "relaxations with a learned potential, and not DFT (156 atoms): 2 s on one shared H100.", "rev-vdW-DF2 relaxation of a slab in our DFT code, 4 runs (156 atoms): 178 to 287 s each on 16 vCPUs (AMD EPYC).", "a run of our DFT code that needed more memory, 2 runs (156 atoms): 284 to 711 s each on 16 vCPUs (AMD EPYC, Intel Xeon).", "rev-vdW-DF2 single point on a slab in our DFT code, with a search for lower electronic states, 3 runs (156 to 203 atoms): 275 to 1,124 s each on 32 vCPUs (AMD EPYC, Intel Xeon).", "a search for a fragment's poses with the learned potential PET-MAD (147 atoms): 1,526 s on 16 vCPUs (AMD EPYC).", "a search for a step's saddles with the learned potential PET-MAD, 2 runs (147 to 203 atoms): 1,218 to 4,273 s each on 16 vCPUs (AMD EPYC, Intel Xeon).", "a search for a fragment's poses among spectators with the learned potential PET-MAD (203 atoms): 2,500 s on 16 vCPUs (AMD EPYC).", "rev-vdW-DF2 search for a saddle and its ends in our DFT code, with the learned potential PET-MAD choosing the steps (203 atoms): 8,852 s on 16 vCPUs (Intel Xeon).", "r²SCAN+rVV10 single point on a slab in our DFT code, with a search for lower electronic states (156 atoms): 399 s on 16 vCPUs (AMD EPYC).", "optB88-vdW single point on a slab in our DFT code, with a search for lower electronic states (156 atoms): 196 s on 16 vCPUs (AMD EPYC).", "RPBE single point on a slab in our DFT code, with a search for lower electronic states (156 atoms): 114 s on 16 vCPUs (AMD EPYC).", "rev-vdW-DF2 single point on a slab in our DFT code, with a search for lower electronic states (156 atoms): 71 s on 16 vCPUs (AMD EPYC).", "r²SCAN+rVV10 single point on a slab in our DFT code, with a search for lower electronic states (203 atoms): 1,232 s on 32 vCPUs (Intel Xeon).", "optB88-vdW single point on a slab in our DFT code, with a search for lower electronic states (203 atoms): 89 s on 32 vCPUs (AMD EPYC).", "RPBE single point on a slab in our DFT code, with a search for lower electronic states (203 atoms): 69 s on 32 vCPUs (AMD EPYC).", "rev-vdW-DF2 force constants of an adsorbate by finite differences in our DFT code, 8 runs (203 atoms): 1,536 to 5,025 s each on 16 vCPUs (AMD EPYC, Intel Xeon)."]}